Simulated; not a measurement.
{"formula": "Ba2VO4", "space_group": "P2_1/c", "property": "refractive index and optical absorption", "method": {"name": "r²SCAN+U by independent particles, moved to HSE06's gap, without excitons, local fields, phonons or spin–orbit coupling", "program": "dft", "known_error": "We have no test on magnets, and in our tests on 54 other crystals with direct gaps over 1.2 eV, it missed the refractive index measured below the gap by 3% on average."}, "notes": ["The onsets share the error of HSE06's gap. In our tests on seven magnetic oxides of Ti or V, HSE06's gap was 0.9 to 2.2 eV wider than the measured one.", "Coordinates of k are in the reciprocal axes of the conventional cell.", "The remaining notes are on the crystal's structure and ground state.", "r²SCAN+U can choose the wrong magnetic order, or give one to a crystal that really has none.", "A U can give moments to a compound with one d electron that really has none, as it does the metal SrVO₃, and VO₂, whose ions really pair."], "caution": "Some of these results are doubtful; see the notes after them.", "structure": {"cell": {"a": 6.129, "b": 7.69, "c": 11.643, "beta": 117.85}, "sites": [["Ba", "4e", 0.0266, 0.0043, 0.3029], ["Ba", "4e", 0.3154, 0.6564, 0.575], ["V", "4e", 0.3401, 0.2193, 0.5816], ["O", "4e", 0.1421, 0.178, 0.1353], ["O", "4e", 0.2467, 0.1739, 0.9268], ["O", "4e", 0.2905, 0.5078, 0.0825], ["O", "4e", 0.3358, 0.7407, 0.3316]], "relaxed_in": "r²SCAN+U (U = 1 eV on V)", "starting_structure": "a guess, made by putting other elements into another crystal's structure, and relaxing or resizing it with learned potentials"}, "values": {"refractive_index_at_long_wavelengths": 1.92, "electronic_permittivity": 3.69, "refractive_index_at_589_nm": 1.97, "refractive_index_at_589_nm_by_polarisation": {"at 8° from c": 1.94, "nearly perpendicular to the bc plane": 1.98, "along b": 1.98}, "birefringence_at_long_wavelengths": 0.043, "birefringence_at_589_nm": 0.044, "abbe_number": null, "onset_of_direct_absorption_at_1_per_μm_eV": 2.74, "onset_above_band_gap_eV": 0.03, "onset_of_direct_absorption_at_10_per_μm_eV": 5.84, "direct_absorption_at_589_nm_per_μm": 0, "efficiency_of_an_ideal_solar_cell_0.5_μm_thick_by_direct_absorption_percent": 4.5}, "ground_state": {"method": "r²SCAN+U", "program": "dft", "energy_above_hull_meV_per_atom": 0, "magnetic_order": "antiferromagnetic", "kind_of_order_is_decided_in_this_method": false}, "notes_on_the_results": {"notes": ["Every transition is moved up by 1.54 eV, which makes the least direct gap 2.72 eV, as in HSE06. That is also its band gap, to within 0.02 eV.", "The transition across r²SCAN+U's least direct gap, at the zone-boundary point k = (0.5, 0, −0.5), is forbidden or nearly so: its Kane energy 2|p|²/m is under 0.01 eV. No transition at that point up to 3.0 eV higher has a mean Kane energy of 1 eV.", "Some polarisation reaches 1 per μm at 2.72 eV, but from 3.00 to 3.35 eV none does, and only at 3.46 eV do they all. The first polarisation lies nearly perpendicular to the bc plane and the last nearly perpendicular to the bc plane, 9° apart. In between, the strongest absorption falls back to 0.00 per μm, at 3.16 eV.", "Up to 10 eV, the mean ε₂, smoothed, has peaks of 0.70 at 3.8 eV, 1.4 at 6.1 eV and 6.0 at 9.1 eV.", "The mean index rises by 0.0450 from 656 to 486 nm, for an Abbe number of 21.5, which doesn't count, since the crystal absorbs at or near those wavelengths.", "Sunlight (AM1.5G) offers 3.9 mA/cm² above the band gap of 2.71 eV, of which a film 500 nm thick on a mirror, with no reflection at its front, absorbs 2.0. With only the radiative loss of a perfect absorber with that gap, a film's efficiency would be 4.5%. That is as uncertain as the absorption near the edge.", "The shift exceeds the gap that it corrects, so the strength of the absorption near the edge is uncertain. Where that absorption is strong, the index is uncertain too, even at long wavelengths. In a magnet one shift for all transitions is crude, and those within an ion's own shell, which colour many such crystals, are missing.", "A weaker band lies below the main absorption, and the onset at 1 per μm may be either's.", "The remaining notes are on the crystal's structure and ground state.", "The crystal's relaxation began in space group Pna2_1 with 28 atoms in the primitive cell, and didn't keep that symmetry.", "The lowest calculated mixture of competing phases rests on the fitted energy of V, with which that metal's compounds are usually off by 0.1 eV for each of its atoms, and seldom by over 0.3. Alloys and other metal-rich compounds of V are left out in r²SCAN+U, and one of them might lower the mixture.", "The magnetic order is undecided, since the lowest states are too close to rank with confidence.", "The gap depends on the order: in r²SCAN+U and on the same k-points, another state, with a net moment of 1.0 μB per formula unit, has a gap that is 0.13 eV narrower."]}, "run_times": {"this_property": ["HSE06 single point with band energies (28 atoms, 18 k-points, bands at 7 k-points, spin-polarised): 3.7 min on 16 vCPUs (AMD EPYC).", "r²SCAN+U single point with independent-particle optics, 2 runs (28 atoms, 90 k-points, spin-polarised): 4.2 min (1 k-point for the optics, 98 empty bands) and 1.9 h (157 empty bands) on 16 vCPUs (AMD EPYC).", "Together these used 32 vCPU-hours."]}}